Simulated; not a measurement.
{"formula": "RbTi2(PO4)3", "space_group": "R-3c", "property": "relaxed structure and ground state", "method": {"name": "vdW-DF-cx", "program": "VASP 6.6.1", "in_general": "The crystal is relaxed with density functional theory in VASP, a plane-wave PAW code, using vdW-DF-cx, a nonlocal van der Waals functional, with spin. DFT starts from a learned potential's guess (PET-MAD or PET-OMat) where that lies near the starting structure, and from the starting structure too where the guess goes far. A few collinear magnetic orders are tried wherever a moment survives, and the relaxation keeps the starting symmetry unless such an order lowers it. All this is at 0 K, for perfectly ordered crystals, without zero-point energy, spin–orbit coupling or a Hubbard U. VASP gives the energies, forces and stresses, and our own optimiser moves the atoms and the cell, with the stress corrected for the finite cutoff."}, "structure": {"cell": {"a": 8.338, "c": 23.75}, "sites": [["Rb", "6b", 0, 0, 0], ["Ti", "12c", 0, 0, 0.151], ["P", "18e", 0.2781, 0, 0.25], ["O", "36f", 0.0323, 0.2013, 0.8976], ["O", "36f", 0.0688, 0.2129, 0.1994]], "relaxed_in": "vdW-DF-cx", "starting_structure": "a measured one from the Crystallography Open Database", "before_relaxation": {"space_group": "R-3c", "cell": {"a": 8.29, "c": 23.53}, "sites": [["Rb", "6b", 0, 0, 0], ["Ti", "12c", 0, 0, 0.1514], ["P", "18e", 0.2804, 0, 0.25], ["O", "36f", 0.0304, 0.2008, 0.8982], ["O", "36f", 0.0657, 0.2126, 0.1993]]}}, "values": {"volume_Å3_per_atom": 13.24, "density_g_per_cm3": 3.25, "formation_energy_eV_per_atom": -2.643, "band_gap_eV": 2.83, "least_direct_gap_eV": 2.86, "magnetic_order": "none"}, "measured": ["Measured at 295 K: a = 8.290 Å and c = 23.530 Å (Duhlev, Acta Crystallographica C, 1994; COD 2010095). The relaxed volume is 2.1% larger. In the measured cell, the relaxed fractional coordinates put every atom within 0.03 Å of its measured place."], "notes_on_the_results": {"notes": ["Relaxed RbTi₂(PO₄)₃: space group R-3c, 36 atoms in the primitive cell, 13.24 Å³ per atom, 3.25 g/cm³", "Neighbours: Rb has 12 O (6 at 2.89 and 6 at 3.38 Å) [6 more O at 4.02 Å]. Ti has 6 O at 1.94 Å [TiO₆ octahedron, angles 86 to 97°]. P has 4 O at 1.54 Å. O1 has 1 P at 1.54 Å, 1 Ti at 1.94 Å (P–O–Ti 160°) and 1 Rb at 2.89 Å. O2 has 1 P at 1.54 Å, 1 Ti at 1.94 Å (P–O–Ti 142°) and 1 Rb at 3.38 Å. The shortest Rb–Ti distance is 3.59 Å and Rb–P 3.62 Å.", "Formation energy: −2.643 eV per atom, from bcc Rb (space group Im-3m), ω-Ti (space group P6/mmm; vdW-DF-cx puts this form 14 meV per atom lower than hcp Ti), black P (space group Cmce; measured enthalpies usually start from red P or else from white P, which lies higher) and O₂ molecules.", "Magnetism: no moments survive from a start with parallel spins.", "Band gap (vdW-DF-cx): 2.83 eV, indirect, from Γ to a point near k = (0, 0, 0.86). At their nearest, the two edges' k-points lie 0.23 Å⁻¹ apart. The least direct gap is 2.86 eV, at a point near k = (0, 0, 0.6). Here k is in the reciprocal axes of the conventional cell."]}, "run_times": {"this_calculation": ["The learned potential PET-MAD, first guess at the structure, which DFT may not use (36 atoms): 12 s on 4 vCPUs (Intel Xeon).", "VASP, vdW-DF-cx single point, 2 runs (36 atoms): 3.0 min (50 k-points) and 3.5 min (16 k-points, spin-polarised, light settings) on 32 vCPUs (AMD EPYC).", "The learned potential PET-OMat, finite-difference Hessian to precondition DFT's relaxation (36 atoms): 12 s on 4 vCPUs (AMD EPYC).", "VASP, vdW-DF-cx relaxation (36 atoms, 16 k-points, 3 steps): 5.5 min on 32 vCPUs (AMD EPYC).", "VASP, vdW-DF-cx single point with band energies (36 atoms, 25 k-points, bands at 53 k-points): 9.0 min on 32 vCPUs (Intel Xeon).", "Together these used 11 vCPU-hours."]}}